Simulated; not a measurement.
{"formula": "Sc2Zr3Sb3", "space_group": "P6_3/mcm", "property": "relaxed structure and formation energy", "method": {"name": "r²SCAN", "program": "dft", "known_error": "On compounds other than oxides and halides in our tests, it missed measured formation enthalpies by 0.06 eV per atom and volumes by 1.6% on average. Its competing phases and elements may have used any of our builds. Put on one zero, their energies agreed within 0.13 meV per atom in nine of ten, but about one magnetic run in fifty ended in another state."}, "notes": ["A learned potential took the relaxation's first steps, and DFT finished it. No distortion of lower symmetry was looked for, except any that an order of spins or orbitals brings, so the crystal may be unstable against one.", "The values with spin–orbit coupling rest on a further run, with no atom moved and the spins started along c. All the others leave it out.", "The hull is built from a list of measured and predicted phases of these elements, in the same method. Most of those were relaxed by a learned potential and then loosely by DFT, which in a few left the potential's cell as it was.", "In our tests the cohesive energies of 22 transition metals missed by 0.4 eV per atom on average, and a compound carries its elements' errors in proportion.", "The states at the Fermi level are averaged over about 0.1 eV.", "Our list of phases has no other structure of this formula, so none was compared.", "r²SCAN can give a metal moments that are too large, or that the real one lacks, and can choose the wrong order."], "caution": "Some of these results are doubtful; see the notes after them.", "structure": {"cell": {"a": 8.449, "c": 5.776}, "sites": [["Sc", "4d", "1/3", "2/3", 0], ["Zr", "6g", 0.2461, 0, 0.25], ["Sb", "6g", 0.6087, 0, 0.25]], "relaxed_in": "r²SCAN", "before_relaxation": {"source": "a calculated one from the Alexandria database", "space_group": "P6_3/mcm", "cell": {"a": 8.466, "c": 5.778}, "sites": [["Sc", "4d", "1/3", "2/3", 0], ["Zr", "6g", 0.2452, 0, 0.25], ["Sb", "6g", 0.6078, 0, 0.25]]}}, "values": {"formation_energy_eV_per_atom": -0.807, "energy_above_hull_meV_per_atom": 77, "cohesive_energy_eV_per_atom": 4.9, "band_gap_eV": 0.0, "states_at_fermi_level_per_eV_per_atom": 0.81, "unenhanced_sommerfeld_coefficient_mJ_per_K2_per_mol_of_atoms": 1.91, "density_g_per_cm3": 6.78, "volume_Å3_per_atom": 22.32, "magnetic_order": "antiferromagnetic", "kind_of_order_is_decided_in_this_method": false, "net_moment_μB_per_formula_unit": 0.0, "formation_energy_with_spin_orbit_eV_per_atom": -0.806, "band_gap_with_spin_orbit_eV": 0.0, "states_at_fermi_level_with_spin_orbit_per_eV_per_atom": 0.81, "dimensions_of_bonding": 3, "is_polar": false, "nearest_neighbours_Å": {"Sc–Sc": 2.89, "Zr–Sb": 2.89}, "neighbours": {"Sc": "2 Sc at 2.89 Å, 6 Sb at 2.98 Å and 6 Zr at 3.55 Å", "Zr": "5 Sb (2 at 2.89, 1 at 3.06 and 2 at 3.14 Å), 4 Sc at 3.55 Å and 6 Zr (4 at 3.56 and 2 at 3.60 Å)", "Sb": "5 Zr (2 at 2.89, 1 at 3.06 and 2 at 3.14 Å), 4 Sc at 2.98 Å and 2 Sb at 3.42 Å"}, "lowest_mixture_of_other_formulas": [{"formula": "Sc5Zr5Sb6", "space_group": "Amm2", "share_of_atoms": 0.667, "formation_energy_eV_per_atom": -0.905, "structure_is_from": "Alexandria"}, {"formula": "Zr2Sb", "space_group": "I4/mmm", "share_of_atoms": 0.25, "formation_energy_eV_per_atom": -0.745, "structure_is_from": "the Materials Project"}, {"formula": "ScSb", "space_group": "Fm-3m", "share_of_atoms": 0.083, "formation_energy_eV_per_atom": -1.121, "structure_is_from": "the Materials Project"}], "energy_above_that_mixture_meV_per_atom": 77}, "notes_on_the_results": {"notes": ["The formation energy is relative to hcp Sc (ferromagnetic in r²SCAN, unlike the real metal; the moments lower that metal by about 40 meV per Sc atom), ω-Zr (lower in r²SCAN than its usual form) and rhombohedral Sb.", "The magnetic order is undecided, since the lowest states are too close to rank with confidence."]}, "run_times": {"relaxation_and_ground_state": ["The learned potential PET-MAD, first guess at the structure, which DFT may not use (16 atoms): 12 s on 4 vCPUs (Intel Xeon).", "r²SCAN single point, 4 runs (16 atoms): from 22 s (36 k-points, spin-polarised) to 1.7 min (150 k-points, spin-polarised, light settings) on 4 vCPUs (Intel Xeon), summing to 3.6 min.", "r²SCAN single point, 10 runs (spin-polarised): from 14 s (16 atoms, 150 k-points, light settings) to 95 s (32 atoms, 108 k-points, light settings) on 16 vCPUs, summing to 6.5 min.", "r²SCAN relaxation (16 atoms, 175 k-points, spin-polarised, 5 steps): 20 s on 16 vCPUs (AMD EPYC).", "r²SCAN single point, 3 runs (spin-polarised, light settings): from 23 s (16 atoms, 150 k-points) to 2.1 min (32 atoms, 108 k-points) on 16 vCPUs, summing to 3.5 min.", "r²SCAN single point (16 atoms, 150 k-points, spin-polarised, light settings): 4.4 min on 4 vCPUs (Intel Xeon).", "r²SCAN single point with band energies (16 atoms, 324 k-points, bands at 78 k-points, spin-polarised): 84 s on 16 vCPUs (Intel Xeon).", "r²SCAN single point with density of states (16 atoms, 80 k-points, 640-point k-mesh for the density of states, spin-polarised): 17 s on 16 vCPUs (AMD EPYC).", "r²SCAN+SOC single point with density of states (16 atoms, 80 k-points, 640-point k-mesh for the density of states): 56 s on 16 vCPUs (AMD EPYC).", "Together these used 4.0 vCPU-hours."]}}